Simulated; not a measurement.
{"formula": "Ca4Si2O7F2", "space_group": "P2_1/c", "property": "point defect", "of": {"defect": "F on O's site", "site": ["O", "4e", 0.3024, 0.5447, 0.8374]}, "method": {"name": "DD-RSH-CAM supercell at one k-point, with the atoms held where r²SCAN left them after a search in PBEsol, and corrected for its size", "program": "VASP 6.6.1, with our DFT code for the band gap and the permittivities, and pydefect 0.10.1 for the correction"}, "notes": ["Only the nearest neighbours are listed, so longer bonds may be left out.", "In our tests on nine oxides of Zn, Cd or main-group metals, DD-RSH-CAM's gap was always wider than the measured one, by 0.7 eV on average. So this gap may be too wide, and levels may lie nearer one edge or both than is given.", "The remaining notes are on the crystal's structure and ground state.", "The gap in r²SCAN is typically 20 to 30% too narrow, by our tests."], "caution": "Some of these results are doubtful; see the notes after them.", "values": {"host_band_gap_eV": 8.92, "stable_charges": [1, -1], "transition_levels": [{"charges": "+1/-1", "above_valence_band_eV": 6.99, "below_conduction_band_eV": 1.93}]}, "structure": {"cell": {"a": 7.524, "b": 10.527, "c": 10.88, "beta": 109.5}, "sites": [["Ca", "4e", 0.0296, 0.0847, 0.3159], ["Ca", "4e", 0.1639, 0.6326, 0.586], ["Ca", "4e", 0.3298, 0.1351, 0.9239], ["Ca", "4e", 0.4703, 0.5964, 0.2007], ["Si", "4e", 0.227, 0.194, 0.6326], ["Si", "4e", 0.3477, 0.6918, 0.8778], ["O", "4e", 0.0887, 0.2358, 0.4904], ["O", "4e", 0.2184, 0.0467, 0.67], ["O", "4e", 0.2291, 0.2187, 0.2559], ["O", "4e", 0.2209, 0.7195, 0.2599], ["O", "4e", 0.3024, 0.5447, 0.8374], ["O", "4e", 0.3612, 0.7324, 0.0242], ["O", "4e", 0.4363, 0.2292, 0.6209], ["F", "4e", 0.0748, -0.0005, 0.8968], ["F", "4e", 0.4274, 0.505, 0.6003]], "relaxed_in": "r²SCAN", "starting_structure": "a measured one from the Crystallography Open Database"}, "ground_state": {"method": "r²SCAN", "program": "our DFT code", "energy_above_hull_meV_per_atom": 0, "magnetic_order": "none"}, "notes_on_the_results": {"notes": ["Charges from +1 to −1 were calculated, in a supercell of 120 atoms whose images lie 11.0 Å apart. There, at one mean-value k-point, away from Γ, VASP relaxed 13 defect structures with PBEsol, and then, with r²SCAN, the best at each charge that the defect held. A relaxation stops, often at its first step in the second functional, once it is predicted to gain under 4 meV more in the first or 8 meV in the second, and that gain is counted. One that runs out of steps may have up to 50 meV left. The size correction (after Kumagai and Oba) uses a static permittivity of 7.8 to 9.0 by axis. Of three sites it is on the one that is lowest at a charge of +1, by 0.14 and 1.09 eV in PBEsol. Its other charges were started only there, and on another site its levels may differ. Of the seven sites that O has, only three were calculated.", "VASP then ran DD-RSH-CAM on three of the defect's structures and on the perfect cell, with the atoms held. Those are the states that were stable in r²SCAN or might become so, and the hybrid hasn't tested any other charge. The valence-band top is the perfect cell's highest level, moved by r²SCAN's step from its k-point to the true top, and the gap of 8.9 eV is DD-RSH-CAM's by our DFT code. DD-RSH-CAM's share of exact exchange falls from 100% at short range to 38% at long range, which is the inverse of the crystal's electronic permittivity, and is half way between at 0.3 Å.", "As the Fermi level rises through the gap, the defect's charge goes from +1 to −1. (+1/−1) lies 6.99 eV above the valence-band top and 1.93 eV below the conduction-band bottom. It takes more than one electron at once (negative U), and there the charge 0 lies 0.77 eV higher.", "Counting from the valence-band top, the study from r²SCAN's energies, in HSE06's gap of 6.5 eV, has (+1/−1) at 5.02 eV. That puts (+1/−1) 1.43 eV below HSE06's conduction-band bottom.", "At a charge of +1, it has 1 Si at 1.68 Å and 2 Ca at 2.59 Å, where O had 1 Si at 1.61 Å and 2 Ca at 2.41 Å, and lies 0.4 Å off the site. At a charge of −1, it has 3 Ca at 2.25 Å, 2 F at 2.47 to 2.53 Å and 1 O at 2.66 Å, where O had 1 Si at 1.61 Å and 2 Ca at 2.41 Å (of which 1 Si is now 3.00 Å away), and lies 1.6 Å off the site, and 2 O atoms have moved 0.7 to 0.9 Å away from the defect's site.", "At a charge of +1, DD-RSH-CAM leaves a force of 0.9 eV/Å, net of any in the perfect cell, on an atom, so that state might gain up to some tenths of an eV by relaxing."], "on_the_method": {"known_error": "This sort of defect wasn't checked systematically, but donors' levels deeper than 0.1 eV were 0.4 eV from measured ones on average, and anion vacancies' 0.2 eV."}}, "run_times": {"this_property": ["Our DFT code, r²SCAN DFPT permittivity and Born charges with their ground state (60 atoms, 20 k-points, further k-points of its own for the field's response): 63 s on 16 vCPUs (AMD EPYC).", "Our DFT code, RPA@r²SCAN dielectric matrix at one q-point with its ground state (60 atoms, 1 k-point, 3,388 empty bands, 100 eV screening cutoff): 3.4 min on 16 vCPUs (AMD EPYC).", "Our DFT code, DD-RSH-CAM single point (60 atoms, 6 k-points): 2.7 min on 32 vCPUs (AMD EPYC).", "Our DFT code, DD-RSH-CAM's screened stand-in single point with band energies (60 atoms, 6 k-points, bands at 1 k-point): 3.6 min on 32 vCPUs (AMD EPYC).", "Our DFT code, r²SCAN single point (60 atoms, 20 k-points): 13 s on 16 vCPUs (AMD EPYC).", "Our DFT code, HSE06 single point with band energies (60 atoms, 6 k-points, bands at 1 k-point): 3.2 min on 32 vCPUs (AMD EPYC).", "Our DFT code, r²SCAN single point with band energies (60 atoms, 24 k-points, bands at 4 k-points): 23 s on 16 vCPUs (AMD EPYC).", "Our DFT code, r²SCAN DFPT Γ-point phonons, permittivity and Born charges with their ground state (60 atoms, 20 k-points, further k-points of its own for the field's response): 6.3 min on 16 vCPUs (AMD EPYC).", "pydefect, finite-size charge corrections, 14 runs: 2 to 3 s each on 4 vCPUs, summing to 32 s.", "Its runs, timed or not, include those on the perfect crystal, and the semilocal search for the defect's structures."]}}